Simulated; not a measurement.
{"formula": "CaGeO3", "space_group": "Pnma", "property": "electronic permittivity and Born charges", "method": {"name": "HSE06 perturbation theory, with the ions held, on the structure from r²SCAN", "program": "dft", "known_error": "In our tests of HSE06 on 19 crystals without moments, the electronic permittivity was typically 2% from the measured one, and at worst 35% too low."}, "notes": ["The indices and the reflectance, at normal incidence, hold well below the gap and above the vibrations, and the polarisability is by Clausius and Mossotti's relation. A single permittivity is a mean over directions, and the single index and the reflectance follow from the mean electronic permittivity. The principal indices are listed lowest first, and the birefringence is their spread.", "Tensors have x along a and y in the plane of a and b, and a Born tensor is that of the atom at its site's listed position, with a row for each direction of the field. An element's sites are numbered in the structure's order.", "The structure's stability wasn't tested in HSE06.", "The remaining notes are on the crystal's structure and ground state.", "A real form can lie above another if it is made at high pressure or temperature. DFT can also misrank two forms, as r²SCAN puts rutile above anatase, and hcp Co above bcc.", "The gap in r²SCAN is typically 20 to 30% too narrow, by our tests."], "values": {"electronic_permittivity": 3.86, "refractive_index": 1.97, "principal_refractive_indices": [1.962, 1.964, 1.969], "birefringence": 0.006, "reflectance_below_the_gap": 0.106, "electronic_polarisability_Å3_per_formula_unit": 6.03, "electronic_permittivity_tensor": [[3.86, 0, 0], [0, 3.85, 0], [0, 0, 3.88]], "born_charges_e": [{"site": "Ca", "mean": 2.46, "tensor": [[2.45, 0, 0.12], [0, 2.45, 0], [0.1, 0, 2.5]]}, {"site": "Ge", "mean": 4.4, "tensor": [[4.4, -0.02, -0.2], [-0.05, 4.4, -0.26], [0.23, 0.33, 4.39]]}, {"site": "O1", "mean": -2.29, "tensor": [[-1.75, 0, -0.06], [0, -3.23, 0], [-0.03, 0, -1.89]]}, {"site": "O2", "mean": -2.29, "tensor": [[-2.55, 0.05, 0.71], [0.04, -1.81, 0], [0.69, -0.02, -2.5]]}]}, "structure": {"cell": {"a": 5.286, "b": 7.449, "c": 5.261}, "sites": [["Ca", "4c", 0.035, 0.25, 0.493], ["Ge", "4a", 0, 0, 0], ["O", "4c", 0.4882, 0.25, 0.5676], ["O", "8d", 0.2145, 0.5351, 0.7137]], "relaxed_in": "r²SCAN", "starting_structure": "a calculated one from the Materials Project"}, "ground_state": {"method": "r²SCAN", "program": "dft", "energy_above_hull_meV_per_atom": 65, "magnetic_order": "none"}, "notes_on_the_results": {"notes": ["The field's k-mesh was a little too coarse. So the response is corrected by two thirds of the change that r²SCAN shows from that mesh to a converged one, since HSE06's electronic permittivity changed by about that share in our tests. Uncorrected, its mean is 3.84.", "The remaining notes are on the crystal's structure and ground state.", "The crystal lies 65 meV per atom above another structure of this formula, one from the Materials Project in space group I4_1/a."]}, "run_times": {"this_property": ["HSE06 single point (20 atoms, 24 k-points): 48 s on 16 vCPUs (AMD EPYC).", "HSE06 DFPT permittivity and Born charges with their ground state (20 atoms, 24 k-points): 5.8 min on 16 vCPUs (AMD EPYC).", "r²SCAN DFPT permittivity and Born charges with their ground state, 2 runs (20 atoms): 25 s (24 k-points) and 87 s (72 k-points, 288-point k-mesh for the field's response in a reduced basis) on 16 vCPUs (AMD EPYC).", "Together these used 2.2 vCPU-hours."]}}